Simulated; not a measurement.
{"step": "Cu(C2H4)* → Cu* + C2H4*", "face": "η₂-CuAl(001)", "about": "Part of a network of reactions for the thermal atomic layer deposition of CuAl on itself. The slab was cut from the crystal at rev-vdW-DF2's lattice (a = 12.064, b = 4.085, c = 6.914 Å), and is 11.3 Å thick, with its lowest 70% of atoms held and Al and Cu outermost. That cell is monoclinic, with β = 124.9°. In rev-vdW-DF2 it had the lowest surface energy of 43 endings of 6 low-index faces that aren't polar, each in its smallest cell, at chemical potentials midway between those of the film's equilibria with its two neighbouring solids. In rev-vdW-DF2's tests of this slab with Cl, CO and an adatom, a finer k-mesh than the energies' moved an energy of adsorption by up to 0.02 eV (1.6%), a wider cell (where the site was the same) by 0.01 eV (1.1%), and more held layers by 0.05 eV (3.6%), where the percentages are of those energies' mean size. The film is taken to be this form of the crystal, though it may grow in another, or be amorphous.", "method": "Plane-wave PAW DFT in our DFT code. rev-vdW-DF2 made the structures and vibrations, from starts that learned potentials proposed, and r²SCAN+rVV10, optB88-vdW and RPBE are single points on those structures. optB88-vdW is close kin to rev-vdW-DF2, so their agreement shows little, and RPBE has no dispersion, so it binds large fragments too weakly. A star marks what is adsorbed. Each fragment is alone in its cell on a clean face, where a film that grows is crowded and rough. Energies are electronic, with no zero-point energy unless they say so. The slab is Al60Cu55, with its lowest 80 atoms held, in a cell of 1.23 nm² by 27.5 Å, with a dipole correction. Its k-mesh is 2×2 shifted for structures and 3×3 shifted for energies, which are extrapolated from a Gaussian smearing of 0.2 eV. Each energy had a search for lower electronic states. rev-vdW-DF2's also tested for a magnet, and the other methods have spin only where it found one. Wavenumbers are with the slab held still, so by the reduced mass the stretch of a bond to one of its atoms is too low, by up to about half where that atom is much the lighter. Reactants and products are each at their lowest found, and apart, from runs that aren't among those timed here. Atoms count as bonded within 1.22 times the sum of their covalent radii plus 0.1 Å, and hollows of different stacking aren't told apart.", "search": "The learned potential PET-MAD began 32 scans, and refined the lowest, which it also tried at 24 other places. Another learned potential climbed from 32 copies of the lowest tops. DFT tried 2 of the lowest paths, and a lower one may exist. Moves between sites and conformers are taken to be faster than the step. One calculator jumped between all these structures, which is the likely cause of any warning on its trajectory's energy.", "known_errors": ["Against 15 barriers of small molecules on Ru, Rh, Ir and NiAl, derived from measurements (three are those of functionals that match molecular beams, one of them RPBE), the mean absolute error was 0.41 eV (46% of the mean size) in rev-vdW-DF2, 0.50 (55%) in r²SCAN+rVV10, 0.35 (39%) in optB88-vdW and 0.16 (18%) in RPBE. On average rev-vdW-DF2 put the 7 from the gas 0.56 eV (77%) too low, the 5 splittings on the surface 0.29 eV (31%) too low and the 3 recombinations 0.28 eV (22%) too high. In rev-vdW-DF2, 29 differences between them of over 0.2 eV (0.87 on average) were 58% off, and 86% had the right sign. So rev-vdW-DF2 missed our pass mark (0.2 eV and 25%, with differences under 50% off and 85% right in sign). RPBE met it. Trends between faces are barely tested. No measured case had a halogen, a precursor or a large ligand, or was on Mo or a silicide.", "In all 26 whole reactions that were checked against tabulated enthalpies (of metal halides, carbonyls and RuO₄), all four methods put the way from the gaseous precursor to the film too far uphill, by a mean 1.6 to 1.9 eV a molecule (47% to 57% of the mean size). Their spread doesn't show this error, and how it's shared among the steps is unknown.", "A random 162 steps were searched again on PET-MAD alone, about three times as hard and from another seed. In rev-vdW-DF2 its top was over 0.1 eV lower (about 14% of a typical barrier) in 24, and that much higher in 11. Only 10 of the lower ones were converged saddles that lead to the products, and those were at most 0.5 eV lower.", "As a test of the program alone, VASP made r²SCAN+rVV10 single points on the same structures for 1099 steps of smaller fragments without spin. Its barriers differed from our DFT code's by a mean 0.004 eV (0.6% of their mean size), and by at most 0.03."], "outcome": "The top is a saddle that was converged on DFT's forces, with a negative curvature along its mode. DFT relaxations from its two sides gave the structures before and after it. Those could stop at 0.05 eV/Å, so either may be a shelf and no true minimum.", "top_above_the_reactants_eV": {"rev-vdW-DF2": 0.6, "r²SCAN+rVV10": 0.9, "optB88-vdW": 0.47, "RPBE": 0.57, "range": "0.43 eV, 68% of their mean size (0.43 eV without RPBE)"}, "reaction_energy_eV": {"rev-vdW-DF2": -0.16, "r²SCAN+rVV10": 0.2, "optB88-vdW": -0.31, "RPBE": -0.2, "range": "0.51 eV, 234% of their mean size (0.51 eV without RPBE)", "signs": "differ"}, "rates": {"about": "By transition-state theory, at kT/h over the highest in free energy of the top and the two sides, with no tunnelling, diffusion or count of equivalent paths. Where two fragments meet, a constant is per site, and is to be multiplied by both coverages. The adsorbate's atoms vibrate harmonically on a rigid slab, with imaginary modes and those under 50 cm⁻¹ raised to that, which understates the entropy of what is loosely bound.", "°C": [200, 300, 400], "forward": {"rev-vdW-DF2_zero_point_change_to_the_top_eV": -0.02, "rev-vdW-DF2_prefactor_over_the_top_at_300_°C_per_s": "2.1e+12", "log10_rate_constant_per_s": {"rev-vdW-DF2": [6.2, 7.2, 8.0], "r²SCAN+rVV10": [3.0, 4.6, 5.7], "optB88-vdW": [7.5, 8.3, 8.9], "RPBE": [6.4, 7.5, 8.2], "range": [4.5, 3.7, 3.2], "range_without_RPBE": [4.5, 3.7, 3.2]}}, "backward": {"rev-vdW-DF2_zero_point_change_to_the_top_eV": -0.03, "rev-vdW-DF2_prefactor_over_the_top_at_300_°C_per_s": "2.8e+12", "log10_rate_constant_per_s": {"rev-vdW-DF2": [4.6, 6.0, 7.0], "r²SCAN+rVV10": [5.3, 6.6, 7.5], "optB88-vdW": [4.4, 5.8, 6.8], "RPBE": [4.5, 5.9, 6.9], "range": [0.9, 0.8, 0.7], "range_without_RPBE": [0.9, 0.8, 0.7]}}}, "in_rev-vdW-DF2": {"apart": {"Cu(C2H4)*": "Cu to 3 Al and 2 Cu; C to 1 Al (×2)", "Cu*": "Cu to 3 Al and 2 Cu", "C2H4*": "C to 1 Al (×2)"}, "along_the_path": {"before": {"eV_against_the_top_on_the_structures_mesh": -0.59, "parting_Cu1–C5_Å": 2.01, "bonded": "Cu to 3 Al and 2 Cu; C to 1 Al (×2)"}, "top": {"eV_against_the_top_on_the_structures_mesh": 0.0, "parting_Cu1–C5_Å": 2.93, "bonded": "Cu to 1 Al and 1 Cu; C to 1 Al (×2)"}, "after": {"eV_against_the_top_on_the_structures_mesh": -0.26, "parting_Cu1–C5_Å": 4.26, "bonded": "Cu to 2 Al and 2 Cu; C to 1 Al (×2)"}}, "at_the_top": {"bonds_to_the_slab_Å": {"Cu1–Cu(s)": [2.32], "Cu1–Al(s)": [2.4], "C2–Al(s)": [2.03], "C5–Al(s)": [2.03]}, "own_bonds_Å": {"C2–H3": 1.11, "C2–H4": 1.11, "C2–C5": 1.54, "C5–H6": 1.11, "C5–H7": 1.12}, "bader_charge_e": -1.61, "bader_charges_e": {"Cu1": -0.25, "C2": -0.62, "H3": -0.03, "H4": -0.02, "C5": -0.62, "H6": -0.01, "H7": -0.06}, "work_function_eV": {"clean": 4.09, "with_it": 4.11}, "d_band_centre_of_the_bonded_atoms_when_clean_eV": -3.45, "largest_move_of_a_slab_atom_Å": 0.54, "wavenumbers_cm-1": "37i 97 134 172 215 253 412 454 556 607 915 948 959 1109 1157 1352 1366 2684 2869 2910 2913", "structure_Å": "Cu1 0.00 0.00 1.91; C2 3.05 0.31 2.03; H3 4.15 0.43 2.01; H4 2.83 -0.28 2.93; C5 2.39 1.70 2.06; H6 2.80 2.33 2.87; H7 1.29 1.61 2.30; Cu(s) 0.18 -1.13 -0.12; Al(s) -0.87 1.18 0.01; Al(s) 2.68 -0.76 0.34; Al(s) 2.46 2.67 0.29"}}, "run_times": ["a search for a fragment's poses with the learned potential PET-MAD (122 atoms): 736 s on 16 vCPUs (AMD EPYC).", "a search for a step's saddles with the learned potential PET-MAD (122 atoms): 4,468 s on 16 vCPUs (Intel Xeon).", "rev-vdW-DF2 search for a saddle and its ends in our DFT code, with the learned potential PET-MAD choosing the steps (122 atoms): 1,452 s on 16 vCPUs (AMD EPYC).", "rev-vdW-DF2 relaxation of a slab in our DFT code (115 atoms): 109 s on 16 vCPUs (Intel Xeon).", "rev-vdW-DF2 single point on a slab in our DFT code, with a search for lower electronic states, 3 runs (115 to 122 atoms): 61 to 696 s each on 16 vCPUs (AMD EPYC, Intel Xeon).", "r²SCAN+rVV10 single point on a slab in our DFT code, with a search for lower electronic states, 2 runs (115 to 122 atoms): 171 to 295 s each on 16 vCPUs (AMD EPYC).", "optB88-vdW single point on a slab in our DFT code, with a search for lower electronic states, 2 runs (115 to 122 atoms): 144 to 266 s each on 16 vCPUs (Intel Xeon).", "RPBE single point on a slab in our DFT code, with a search for lower electronic states, 2 runs (115 to 122 atoms): 43 to 109 s each on 16 vCPUs (AMD EPYC, Intel Xeon).", "searches for saddles and their ends with a learned potential, and not DFT (122 atoms): 12 s on one shared H100.", "rev-vdW-DF2 force constants of an adsorbate by finite differences in our DFT code, 2 runs (122 atoms): 473 to 745 s each on 16 vCPUs (AMD EPYC, Intel Xeon)."]}